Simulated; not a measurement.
{"formula": "Cs2PoI6", "space_group": "Fm-3m", "property": "Bader charges", "method": {"name": "r²SCAN+rVV10, with Bader's analysis of the density", "program": "our DFT code", "known_error": "In our tests on over 100 crystals, our DFT code's and VASP's mean charges of an element differed by 0.01 e in the median, and by about 0.3 e at most, in perchlorates, where our DFT code's match a calculation with all the electrons."}, "notes": ["A Bader charge is not an oxidation state: in a salt it's usually smaller, and in an alloy it also counts how the atoms share the space.", "Our own script averages the atoms' charges, and gives any maximum of the density on a bond between two like atoms of a non-metal or metalloid to those atoms.", "The values leave out spin–orbit coupling.", "The remaining notes are on the crystal's structure and ground state.", "Nearly all the compounds of Po from which the hull is built are copies of like elements' compounds, so a missing competing phase is likelier than usual.", "Without spin–orbit coupling, the gap in r²SCAN+rVV10 of a compound of Pb, Bi or Po can be far wider than the real one, as it is in PbTe and Bi₂Te₃.", "With spin–orbit coupling a gap in r²SCAN+rVV10 is usually too narrow, so it needn't be nearer the real one than the gap without."], "structure": {"cell": {"a": 11.786}, "sites": [["Cs", "8c", 0.25, 0.25, 0.25], ["Po", "4a", 0, 0, 0], ["I", "24e", 0.2542, 0, 0]], "relaxed_in": "r²SCAN+rVV10", "starting_structure": "a calculated one from the Materials Cloud three-dimensional crystals database, as copied in the data set Massive Atomic Diversity"}, "values": {"mean_charges_e": {"Cs": 0.85, "Po": 1.17, "I": -0.48}, "mean_basin_volumes_Å3": {"Cs": 41.7, "Po": 23.7, "I": 50.4}}, "ground_state": {"method": "r²SCAN+rVV10", "program": "our DFT code", "energy_above_hull_meV_per_atom": 0, "magnetic_order": "none"}, "run_times": {"this_property": ["Our DFT code, r²SCAN+rVV10 single point with Bader charges (9 atoms, 5×5×5 k-mesh): 19 s on 4 vCPUs (AMD EPYC)."]}}